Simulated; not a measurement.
{"formula": "AsPO4", "space_group": "Pnma", "property": "core-level shift in X-ray photoemission", "of": {"line": "O 1s", "reference": "IrO₂, in space group 136"}, "method": {"name": "r²SCAN without spin–orbit coupling, with a core electron taken out of one atom in a supercell of 48 atoms, and the valence electrons relaxed (ΔSCF). Our own script subtracts the reference crystal's result", "program": "VASP 6.6.1, with our DFT code and pydefect 0.10.1 for a charged supercell's images", "known_error": "In our tests on 16 lines of oxides with a gap, 11 shifts were 0.4 to 1.5 eV above the measured ones, by 1.1 on average, and the others, which were Ti's and those of the narrow-gap Bi₂O₂Se, were up to 0.8 below them."}, "notes": ["The hole leaves the supercell charged. The screening part includes a correction of +0.76 eV for its periodic images, with the electrons' permittivity of 3.1 to 3.5 that our DFT code gives in r²SCAN.", "Counted from the valence band's top, as the known error's measurements of such crystals are too, a shift tells as much of that top as of the atom's charge. Counted from the Fermi level, as most spectra are, the line would lie higher by up to that top's real distance from the conduction band. The top is r²SCAN's, whose error differs between kinds of state, so a small shift between two crystals with unlike tops may be the functional's.", "The sites of O are numbered as the structure lists them, and a value without a site is the mean over its atoms.", "A positive shift is a higher binding energy than the reference's. The initial-state part is from the level's depth in the ground state, and the screening part is positive where the hole is screened less well than in the reference. Satellites, vibrations and surfaces are left out.", "The level's depth is from the crystal's own cell, and the screening part from two runs of the supercell with the same settings, with the hole and without. There the hole's atom is a species of its own, and the others may have softer PAW files.", "The reference was calculated at its measured structure.", "The remaining notes are on the crystal's structure and ground state.", "The gap in r²SCAN+rVV10 is typically 20 to 30% too narrow, by our tests."], "structure": {"cell": {"a": 8.301, "b": 5.04, "c": 7.108}, "sites": [["As", "4c", 0.2494, 0.25, 0.1998], ["P", "4c", 0.0782, 0.25, 0.819], ["O", "4c", 0.2333, 0.25, 0.9457], ["O", "4c", 0.4208, 0.25, 0.5827], ["O", "8d", 0.0971, 0.0043, 0.6863]], "relaxed_in": "r²SCAN+rVV10", "starting_structure": "a measured one from the Crystallography Open Database"}, "values": {"binding_energy_from_the_valence_band_top_eV": 529.47, "binding_energy_shift_eV": -0.53, "initial_state_part_eV": -3.02, "screening_part_eV": 2.49, "binding_energy_from_the_valence_band_top_by_site_eV": {"O1": 529.91, "O2": 528.4, "O3": 529.79}, "binding_energy_shift_by_site_eV": {"O1": -0.09, "O2": -1.6, "O3": -0.21}, "initial_state_part_by_site_eV": {"O1": -2.53, "O2": -4.19, "O3": -2.68}, "screening_part_by_site_eV": {"O1": 2.44, "O2": 2.58, "O3": 2.46}, "counted_from": "the valence band's top", "reference_counted_from": "the Fermi level"}, "ground_state": {"method": "r²SCAN+rVV10", "program": "our DFT code", "energy_above_hull_meV_per_atom": 0, "magnetic_order": "none"}, "notes_on_the_results": {"notes": ["The remaining notes are on the crystal's structure and ground state.", "An estimate puts this formula's other structure higher. It rests on a stored DFT result in VASP's r²SCAN+D4, shifted by a fit to the scale of our DFT code's r²SCAN+rVV10. Only the shift depends on a structure that a learned potential relaxed."]}, "run_times": {"this_property": ["Our DFT code, r²SCAN DFPT permittivity and Born charges with their ground state (24 atoms, 36 k-points, further k-points of its own for the field's response): 15 s on 16 vCPUs (AMD EPYC).", "pydefect, image-charge correction: 2 s on 4 vCPUs (Intel Xeon).", "Its runs, timed or not, include those on its reference."]}}